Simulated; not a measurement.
{"formula": "Rh2PtSn4", "space_group": "C2/m", "property": "optical response and colour of a metal", "method": {"name": "r²SCAN", "program": "dft", "known_error": "In our tests on 21 metals, its reflectance near 633 nm missed the measured one by 4 percentage points in the median, but by 19 to 28 in copper, TiN and AuAl₂, and in an earlier test by 38 in VN."}, "notes": ["The spectrum is that of independent particles, without local fields or spin–orbit coupling. The free electrons' damping isn't calculated, but taken as 0.1 eV. The transitions between bands are smeared by 0.1 eV, and their lifetimes, which would smooth peaks and dips, are left out.", "A reflectance is a flat surface's at normal incidence, and the colour is that of its mirror reflection in daylight. They and ε are means over polarisations. The film is free-standing and has that mean ε, and the sunlight is AM1.5G. The sphere is far smaller than the wavelength, and a value for a range is a mean over photon energy.", "The lowest plasmon is taken as the first energy at which ε₁ rises through zero with an ε₂ under 2, or under 5 if that zero is sharp. The strongest peak of energy loss can lie far higher. Over 8 eV ε₁ often grazes zero, so the plasmon can be many eV wide, and another zero could have counted. Its energy hasn't been tested against measurement."], "caution": "The crystal's structure or ground state is in some doubt; see the notes after the results.", "values": {"unscreened_plasma_energy_of_free_electrons_eV": 4.38, "least_unscreened_plasma_energy_over_polarisations_eV": 3.24, "polarisation_of_plasmon_and_onset": "in the direction in which the crystal conducts best", "lowest_plasmon_eV": 15.78, "interband_onset_eV": null, "reflectance_percent": {"450 nm": 47, "550 nm": 54, "633 nm": 57, "650 nm": 57}, "permittivity_at_633_nm": {"ε1": -0.92, "ε2": 21}, "interband_ε2": {"0.5 eV": 35, "0.75 eV": 32, "1 eV": 29, "1.25 eV": 31, "1.5 eV": 25, "2 eV": 20, "3 eV": 15, "5 eV": 9.3}, "plasmonic_quality_−ε1/ε2_at_633_nm": 0.04, "colour_CIELAB": {"L*": 78, "a*": 0, "b*": 6, "C*": 6}, "sunlight_absorbed_by_an_opaque_piece_percent": 43, "daylight_through_a_10_nm_film_percent": 25, "width_of_hyperbolic_range_eV": 0.0, "absorption_of_a_small_sphere_in_water_um2_per_um3": {"400 to 700 nm": 15, "700 to 1350 nm": 4.7}, "mean_interband_ε2_from_800_to_2500_nm": 30}, "structure": {"cell": {"a": 13.329, "b": 3.675, "c": 6.523, "beta": 116.61}, "sites": [["Rh", "4i", 0.2489, 0, 0.2982], ["Pt", "2a", 0, 0, 0], ["Sn", "4i", 0.1017, 0, 0.4701], ["Sn", "4i", 0.3558, 0, 0.031]], "relaxed_in": "r²SCAN", "starting_structure": "a calculated one from the Alexandria database"}, "ground_state": {"method": "r²SCAN", "program": "dft", "energy_above_hull_meV_per_atom": 62, "magnetic_order": "none"}, "notes_on_the_results": {"notes": ["The free electrons' plasma energy is 4.38 eV (5.0 along b, 4.7 at 3° from c and 3.2 nearly perpendicular to the bc plane). The plasmon is given for light polarised in the direction in which the crystal conducts best. That polarisation's ε₁ first rises through zero at 0.95 eV, but with an ε₂ of 31 that is too damped to count as a plasmon. The lowest zero that is sharp, or has little loss, is the plasmon at 15.78 eV.", "For light polarised in the direction in which the crystal conducts best, the ε₂ of the transitions between bands is already over 1 at 0.3 eV, the lowest energy that is looked at, so no onset is given. A clear window, in which it stays under 1 just above the plasmon, is looked for only where the plasmon lies under 5 eV.", "At 633 nm, by axis, ε is −9.8 + 21i along b, −2.3 + 19i at 9° from c and 9.3 + 22i nearly perpendicular to the bc plane. Depending on the polarisation, the reflectance runs from 51 to 65%, a contrast of 14 points.", "The absorption of a small sphere of it in water has no strong, clear peak between 0.5 and 5 eV, but rises to 58 μm² per μm³ by 5 eV. The sphere's plasmon needs ε₁ near −3.5 and a small ε₂.", "From 0.57 eV to 2.82 eV, ε₁ is negative for one polarisation and positive for another, and that is the widest of several such stretches. But to count as hyperbolic it has to be larger in size than ε₂ in both, and no such range is 0.05 eV wide. Within that stretch it comes nearest at 1.92 eV, where ε is −10 + 22i along b and 10 + 22i nearly perpendicular to the bc plane.", "The remaining notes are on the crystal's structure and ground state.", "Another structure of this formula, one from Alexandria in space group R-3m, lies 29 meV per atom below the crystal."]}, "run_times": {"this_property": ["r²SCAN single point with independent-particle optics (7 atoms, 432 k-points, 113 bands, k·p interpolation between the k-points): 4.5 min on 4 vCPUs (Intel Xeon)."]}}